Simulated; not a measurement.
{"formula": "K2SrTa2O7", "space_group": "I4/mmm", "property": "dielectric response", "method": {"name": "r²SCAN perturbation theory, at 0 K", "program": "dft", "known_error": "In our tests against measurements, in r²SCAN, electronic permittivities under 5, in transition metals' compounds, were typically 10% off (4 crystals), and static ones over 40 were from 6 to 130% too high, the largest worst (8, mostly measured at room temperature)."}, "notes": ["The indices and the reflectance, at normal incidence, hold well below the gap and above the vibrations, and the polarisability is by Clausius and Mossotti's relation. A single permittivity is a mean over directions, and the single index and the reflectance follow from the mean electronic permittivity. The principal indices are listed lowest first, and the birefringence is their spread.", "Tensors have x along a and y in the plane of a and b, and a Born tensor is that of the atom at its site's listed position, with a row for each direction of the field. An element's sites are numbered in the structure's order.", "The listed frequencies are harmonic, at Γ and transverse, with each degenerate set given once. Stability away from Γ wasn't calculated.", "The values leave out spin–orbit coupling.", "The remaining notes are on the crystal's structure and ground state.", "The gap in r²SCAN is typically 20 to 30% too narrow, by our tests."], "caution": "Some of these results are doubtful; see the notes after them.", "structure": {"cell": {"a": 3.979, "c": 21.774}, "sites": [["K", "4e", 0, 0, 0.1932], ["Sr", "2a", 0, 0, 0], ["Ta", "4e", 0, 0, 0.4033], ["O", "2b", 0, 0, 0.5], ["O", "4e", 0, 0, 0.3183], ["O", "8g", 0, 0.5, 0.0877]], "relaxed_in": "r²SCAN", "starting_structure": "a measured one from the Crystallography Open Database"}, "values": {"static_permittivity": 42.8, "electronic_permittivity": 3.84, "ionic_permittivity": 39.0, "refractive_index": 1.96, "principal_refractive_indices": [1.884, 1.995, 1.995], "birefringence": 0.111, "reflectance_below_the_gap": 0.105, "electronic_polarisability_Å3_per_formula_unit": 20.0, "static_permittivity_tensor": [[58.6, 0, 0], [0, 58.6, 0], [0, 0, 11.4]], "electronic_permittivity_tensor": [[3.98, 0, 0], [0, 3.98, 0], [0, 0, 3.55]], "born_charges_e": [{"site": "K", "mean": 1.25, "tensor": [[1.13, 0, 0], [0, 1.13, 0], [0, 0, 1.49]]}, {"site": "Sr", "mean": 2.33, "tensor": [[2.55, 0, 0], [0, 2.55, 0], [0, 0, 1.9]]}, {"site": "Ta", "mean": 6.84, "tensor": [[7.51, 0, 0], [0, 7.51, 0], [0, 0, 5.51]]}, {"site": "O1", "mean": -2.65, "tensor": [[-2.04, 0, 0], [0, -2.04, 0], [0, 0, -3.88]]}, {"site": "O2", "mean": -2.16, "tensor": [[-1.48, 0, 0], [0, -1.48, 0], [0, 0, -3.53]]}, {"site": "O3", "mean": -2.88, "tensor": [[-5.67, 0, 0], [0, -1.74, 0], [0, 0, -1.23]]}], "infrared_active_frequencies_cm-1": [100, 124, 139, 148, 157, 216, 295, 386, 581, 585, 785], "permittivity_that_each_adds": [5.88, 2.48, 1.49, 26.9, 0.0, 0.0, 0.02, 0.52, 0.56, 1.15, 0.04], "other_optical_frequencies_cm-1": [67, 132, 134, 164, 187, 243, 283, 302, 434, 571, 810], "highest_polar_longitudinal_frequency_cm-1": 821}, "ground_state": {"method": "r²SCAN", "program": "dft", "energy_above_hull_meV_per_atom": 0, "magnetic_order": "none"}, "notes_on_the_results": {"notes": ["The k-mesh may be coarse for the vibrations. It wasn't refined further, since a small error in their forces would change the static permittivity by under 4%.", "Of the 39.0 that the ions add to the mean permittivity, 26.9 comes from the vibration at 148 cm⁻¹ (kinetic energy 68% O and 26% Ta) and 5.88 from that at 100 cm⁻¹ (64% Sr and 26% K). The polar vibrations' mean frequency, weighted by what each adds and taken over inverse squares, is 138 cm⁻¹.", "The lowest optical vibration's kinetic energy is 81% Ta and 12% K, and the highest one's 93% O.", "The structure's symmetry forbids piezoelectricity."]}, "run_times": {"this_property": ["r²SCAN DFPT Γ-point phonons, permittivity and Born charges with their ground state (12 atoms, 64 k-points, further k-points of its own for the field's response): 71 s on 4 vCPUs (Intel Xeon Platinum 8488C)."]}}